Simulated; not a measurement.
{"formula": "GdScS3", "space_group": "Pnma", "property": "dielectric response", "method": {"name": "r²SCAN finite displacements for the vibrations and the Born charges, by forces and Berry phases, and PBEsol perturbation theory for the electronic permittivity, at 0 K, in its magnetic order", "program": "dft", "known_error": "In our tests on magnetic insulators, nearly all with a U, PBEsol's electronic permittivity on its own structures was typically 17% above the measured one (17 crystals, whose mean errors ran from 5 to 40%), and in CrN, where it stood in as it does here, both permittivities were about 35% above those of one measured film."}, "notes": ["The indices and the reflectance, at normal incidence, hold well below the gap and above the vibrations, and the polarisability is by Clausius and Mossotti's relation. A single permittivity is a mean over directions, and the single index and the reflectance follow from the mean electronic permittivity. The principal indices are listed lowest first, and the birefringence is their spread.", "Tensors have x along a and y in the plane of a and b, and a Born tensor is that of the atom at its site's listed position, with a row for each direction of the field. An element's sites are numbered in the structure's order.", "The listed frequencies are harmonic, at Γ and transverse, with each degenerate set given once. Stability away from Γ wasn't calculated.", "The remaining notes are on the crystal's structure and ground state.", "The gap in r²SCAN is typically 20 to 30% too narrow, by our tests.", "r²SCAN can choose the wrong magnetic order, or give one to a crystal that really has none."], "caution": "Some of these results are doubtful; see the notes after them.", "values": {"static_permittivity": 22.3, "electronic_permittivity": 8.78, "ionic_permittivity": 13.5, "refractive_index": 2.96, "principal_refractive_indices": [2.92, 2.948, 3.023], "birefringence": 0.103, "reflectance_below_the_gap": 0.245, "electronic_polarisability_Å3_per_formula_unit": 18.6, "static_permittivity_tensor": [[22.3, 0, 0], [0, 22.5, 0], [0, 0, 22.1]], "electronic_permittivity_tensor": [[9.14, 0, 0], [0, 8.69, 0], [0, 0, 8.53]], "born_charges_e": [{"site": "Gd", "mean": 4.06, "tensor": [[4.45, 0, 0.01], [0, 3.64, 0], [0.2, 0, 4.07]]}, {"site": "Sc", "mean": 4.2, "tensor": [[4.48, -0.17, -0.04], [-0.08, 4.13, -0.11], [0.51, 0.39, 4.0]]}, {"site": "S1", "mean": -2.78, "tensor": [[-2.25, 0, -0.8], [0, -3.4, 0], [-0.58, 0, -2.67]]}, {"site": "S2", "mean": -2.74, "tensor": [[-3.34, 0.22, 0.6], [0.22, -2.18, -0.16], [0.5, -0.18, -2.7]]}], "infrared_active_frequencies_cm-1": [81, 86, 105, 111, 113, 130, 152, 172, 178, 181, 181, 204, 211, 215, 235, 262, 264, 291, 292, 294, 296, 304, 305, 320, 321], "permittivity_that_each_adds": [0.01, 0.07, 1.22, 0.55, 1.26, 0.15, 0.88, 1.54, 0.2, 0.33, 1.32, 0.39, 0.35, 0.16, 2.11, 0.44, 0.39, 0.15, 0.0, 0.24, 0.59, 0.14, 0.56, 0.43, 0.01], "other_optical_frequencies_cm-1": [33, 69, 70, 77, 79, 98, 110, 120, 143, 146, 163, 168, 173, 177, 181, 198, 204, 218, 245, 249, 265, 265, 270, 271, 279, 292, 292, 297, 312, 327, 349, 358], "highest_polar_longitudinal_frequency_cm-1": 377}, "structure": {"cell": {"a": 7.055, "b": 9.525, "c": 6.418}, "sites": [["Gd", "4c", 0.0993, 0.25, 0.4611], ["Sc", "4a", 0, 0, 0], ["S", "4c", 0.4549, 0.25, 0.6396], ["S", "8d", 0.1855, 0.5681, 0.6769]], "relaxed_in": "r²SCAN", "starting_structure": "a measured one from the Crystallography Open Database"}, "ground_state": {"method": "r²SCAN", "program": "dft", "energy_above_hull_meV_per_atom": 0, "magnetic_order": "antiferromagnetic", "kind_of_order_is_decided_in_this_method": false}, "notes_on_the_results": {"notes": ["Perturbation theory here doesn't take r²SCAN with spin, so the electronic permittivity is PBEsol's, on the same structure. HSE06 gave no electronic permittivity. The response to a field didn't converge with the k-points of our usual mesh, and no finer one was run. So PBEsol stood in for HSE06. In our tests PBEsol+U's value was 8 to 34% above HSE06's in seven magnets, and 81% in one with a narrow gap, so it doesn't compare well with another crystal's in HSE06.", "Of the 13.5 that the ions add to the mean permittivity, 2.11 comes from the vibration at 235 cm⁻¹ (kinetic energy 51% S and 44% Sc), 1.54 from that at 172 cm⁻¹ (70% S and 30% Sc) and 1.32 from that at 181 cm⁻¹ (52% Sc and 48% S). The lowest vibration that adds 0.1 or more is at 105 cm⁻¹ (38% Gd, 36% S and 26% Sc), and adds 1.22. The polar vibrations' mean frequency, weighted by what each adds and taken over inverse squares, is 163 cm⁻¹.", "The lowest optical vibration's kinetic energy is 60% Gd and 31% S, and the highest one's 100% S.", "The structure's symmetry forbids piezoelectricity.", "For comparison, the crystal was relaxed again and calculated wholly in PBEsol. Its volume there is 4.0% smaller. Its gap on the k-mesh is then 1.22 eV. That gives a mean electronic permittivity of 9.05 and a static one of 22.8, with the lowest vibration at 36 cm⁻¹. That relaxation, and any run in PBEsol with phonons or Berry phases, count in this record's times, but not in its values.", "A separate calculation in HSE06, on the structure that is given, and free to go on to a finer k-mesh, gave a mean electronic permittivity of 6.75.", "The remaining notes are on the crystal's structure and ground state.", "The magnetic order is undecided, since the lowest states are too close to rank with confidence.", "The gap depends on the order: in r²SCAN and on the same k-points, another state, with a net moment of 3.5 μB per formula unit, has a gap that is 0.07 eV narrower."]}, "run_times": {"this_property": ["r²SCAN finite-difference Γ-point phonons with their ground state (20 atoms, 36 k-points, spin-polarised): 15 min on 16 vCPUs (Intel Xeon).", "r²SCAN single point with Berry-phase polarisation, 18 runs (20 atoms, 60 k-points, spin-polarised): 14 to 87 s each on 16 vCPUs, summing to 14 min.", "HSE06 single point (20 atoms, 12 k-points, spin-polarised): 66 s on 16 vCPUs (AMD EPYC).", "HSE06 DFPT permittivity and Born charges with their ground state (20 atoms, 12 k-points, spin-polarised): 17 min on 32 vCPUs (AMD EPYC).", "PBEsol single point, 2 runs (20 atoms, spin-polarised): 36 s (24 k-points) and 91 s (96 k-points) on 4 vCPUs (Intel Xeon).", "PBEsol single point (20 atoms, 96 k-points, spin-polarised): 24 s on 16 vCPUs (Intel Xeon).", "PBEsol single point with band energies, 2 runs (20 atoms, 96 k-points, spin-polarised): 31 s (bands at 22 k-points) and 76 s (bands at 57 k-points) on 16 vCPUs (Intel Xeon).", "PBEsol DFPT permittivity and Born charges with their ground state (20 atoms, 72 k-points, further k-points of its own for the field's response, spin-polarised): 3.4 min on 16 vCPUs (Intel Xeon).", "PBEsol relaxation (20 atoms, 24 k-points, spin-polarised, 5 steps): 27 s on 4 vCPUs (AMD EPYC 9R45).", "PBEsol single point with band energies, 2 runs (20 atoms, 96 k-points, spin-polarised): 83 s (bands at 52 k-points) and 2.4 min (bands at 29 k-points) on 4 vCPUs.", "PBEsol DFPT Γ-point phonons, permittivity and Born charges with their ground state (20 atoms, 72 k-points, further k-points of its own for the field's response, spin-polarised): 9.4 min on 16 vCPUs (Intel Xeon).", "Together these used 21 vCPU-hours."]}}